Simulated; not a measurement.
{"formula": "GdSF", "space_group": "P4/nmm", "property": "lattice thermal conductivity", "of": {"temperature_K": 600}, "method": {"name": "the phonons' Boltzmann equation with three-phonon, four-phonon and isotope scattering but none by spins, and wave-like tunnelling between branches, on forces from r²SCAN", "program": "The DFT code, phono3py 4.13 and FourPhonon 1.3, with our own scripts for the force constants", "known_error": "In our test of r²SCAN near 300 K on 7 crystals with such strongly damped phonons, it was typically a factor of 1.4 from the measured value, and mostly too low. None of those was a metal or a magnet, or held hydrogen."}, "notes": ["The conductivity is a mean over directions, for the perfect lattice as it is at 0 K, whether or not that survives to this temperature.", "The force constants were fitted to the forces in 54 randomly displaced supercells, with Born charges found by perturbation theory with PBEsol, on the crystal as relaxed in that.", "The strongest bonds set the cubic forces' share, which says little of a loosely held atom.", "The carriers' medians are weighted by the heat that each mode carries, and that of the free path needn't be the product of the other two. These medians follow whichever modes still carry the heat, so more scattering can raise them.", "Branches are counted from the lowest at each wavevector.", "The phonons' mesh has 2,025 wavevectors, and a listed mode's share of the heat is that of all its equivalent wavevectors together. The modes nearest Γ also stand for the longer waves that the mesh misses, so their shares, and those of the lowest frequencies, depend on the mesh.", "Tunnelling between branches is in the conductivity, and is left out of the shares of the heat and of the medians.", "The heat capacity and the diffusivity too are the vibrations' alone.", "Wavevectors q are in the reciprocal axes of the conventional cell.", "The remaining notes are on the crystal's structure and ground state.", "The gap in r²SCAN is typically 20 to 30% too narrow, by our tests.", "r²SCAN can choose the wrong magnetic order, or give one to a crystal that really has none."], "caution": "Some of these results are doubtful; see the notes after them.", "values": {"conductivity_W_per_m_K": 2.5, "conductivity_by_axis_W_per_m_K": {"a": 2.7, "b": 2.7, "c": 2.2}, "isotopically_pure_conductivity_W_per_m_K": 2.5, "conductivity_in_100_nm_grains_W_per_m_K": 2.1, "conductivity_by_axis_within_one_100_nm_grain_W_per_m_K": {"a": 2.2, "b": 2.2, "c": 1.8}, "frequency_below_which_heat_is_carried_in_100_nm_grains_cm-1": {"50%": 77, "90%": 233}, "percent_of_heat_by_the_lowest_three_branches_in_100_nm_grains": 64, "lattice_thermal_diffusivity_mm2_per_s": 1.0, "isochoric_heat_capacity_MJ_per_m3_K": 2.4, "heat_carriers": {"median_free_path_nm": 10, "median_speed_km_per_s": 2.6, "median_lifetime_ps": 3.5, "percent_of_heat_capacity_that_carries_half_the_heat": 1.3}, "frequency_below_which_heat_is_carried_cm-1": {"50%": 66, "90%": 212}, "percent_of_heat_by_frequency_cm-1": {"0 to 50": 37, "50 to 100": 36, "100 to 150": 13, "150 to 200": 2, "200 to 250": 5, "250 to 300": 4, "over 300": 3}, "percent_of_heat_by_branch": {"1": 21, "2": 21, "3": 29, "4": 8, "5": 7, "6": 2, "7 to 18": 13}, "modes_that_carry_the_most_heat": [{"branch": 3, "at": "q = (1/15, 0, 0)", "equivalent_wavevectors": 4, "frequency_cm-1": 30, "speed_km_per_s": 5.1, "lifetime_ps": 29, "percent_of_heat": 5.2}, {"branch": 3, "at": "q = (1/15, 0, 1/9)", "equivalent_wavevectors": 8, "frequency_cm-1": 41, "speed_km_per_s": 5.1, "lifetime_ps": 11, "percent_of_heat": 3.3}, {"branch": 3, "at": "q = (0, 0, 1/9)", "equivalent_wavevectors": 2, "frequency_cm-1": 27, "speed_km_per_s": 4.9, "lifetime_ps": 41, "percent_of_heat": 3.0}, {"branch": 1, "at": "q = (1/15, 0, 1/9)", "equivalent_wavevectors": 8, "frequency_cm-1": 21, "speed_km_per_s": 2.6, "lifetime_ps": 32, "percent_of_heat": 2.5}, {"branch": 3, "at": "q = (1/15, 1/15, 0)", "equivalent_wavevectors": 4, "frequency_cm-1": 44, "speed_km_per_s": 5.2, "lifetime_ps": 14, "percent_of_heat": 2.3}, {"branch": 3, "at": "q = (1/15, 1/15, 1/9)", "equivalent_wavevectors": 8, "frequency_cm-1": 52, "speed_km_per_s": 5.0, "lifetime_ps": 6.8, "percent_of_heat": 1.8}, {"branch": 3, "at": "q = (2/15, 1/15, 1/9)", "equivalent_wavevectors": 16, "frequency_cm-1": 72, "speed_km_per_s": 4.7, "lifetime_ps": 4.1, "percent_of_heat": 1.5}, {"branch": 2, "at": "q = (1/15, 0, 0)", "equivalent_wavevectors": 4, "frequency_cm-1": 19, "speed_km_per_s": 3.3, "lifetime_ps": 21, "percent_of_heat": 1.5}], "heat_capacity_weighted_anharmonic_linewidth_percent_of_frequency": 5.2, "cubic_forces_at_classical_thermal_displacements_percent_of_harmonic": 19, "four_phonon_percent_of_heat_carrying_phonons_scattering": 11, "tunnelling_percent_of_conductivity": 10}, "structure": {"origin_choice": 2, "cell": {"a": 3.836, "c": 6.859}, "sites": [["Gd", "2c", 0.25, 0.25, 0.2287], ["S", "2c", 0.25, 0.25, 0.6465], ["F", "2a", 0.75, 0.25, 0]], "relaxed_in": "r²SCAN", "starting_structure": "a measured one from the Crystallography Open Database"}, "ground_state": {"method": "r²SCAN", "program": "dft", "energy_above_hull_meV_per_atom": 0, "magnetic_order": "antiferromagnetic"}, "notes_on_the_results": {"notes": ["The forces are those of the antiferromagnetic state that was calculated, at 0 K. Its spins then have less symmetry than the crystal, so the fit averages the force constants over their domains, and misses the harmonic forces by 0.7%. Heat that the spins carry is left out, and so is their scattering of phonons. That scattering would lower the lattice's part, above all where the spins are disordered. In our test at 300 K, MnF₂, MnO and MnTe, and NiO and Fe₂O₃ with a U, came out at 0.7 to 1.4 times their measured conductivities, but Cr₂O₃ at 3.4 times.", "The conductivity would be 11% higher without four-phonon scattering, and 1% lower in the relaxation-time approximation.", "Our own correction for the longest sound waves, which phono3py's mesh samples poorly, gives 9% of the conductivity.", "The grains' walls are taken to scatter every phonon. The conductivity in grains includes 0.26 W/(m K) of tunnelling, which was calculated again with the walls' scattering added to the modes' widths. The values by axis within one grain include tunnelling.", "Tunnelling isn't calculated again for the mean values without four-phonon scattering and with one isotope of each element, but is held at 0.26 W/(m K).", "By the fitted force constants, the lowest optical mode at Γ is 87 cm⁻¹, moving the atoms mostly perpendicular to c, with 96% of its kinetic energy on Gd; and the lowest mode of the waves that double the cell, at Z, is 59 cm⁻¹, moving the atoms mostly perpendicular to c, with 88% of its kinetic energy on Gd. A mode can be low because its atoms are heavy, so these shares needn't show which atom is held most loosely.", "At 600 K its phonons are strongly damped. Heat then also shifts their frequencies, which is left out, and can change the value by a third or more.", "A separate calculation of its harmonic spectrum, by frozen waves, found no imaginary mode at its own wavevectors."]}, "run_times": {"this_property": ["Drawing of randomly displaced supercells: 1 s on 4 vCPUs (AMD EPYC).", "r²SCAN single point, 58 runs (spin-polarised): from 14 s (36 atoms, 2×2×2 k-mesh) to 88 s (60 atoms, 18 k-points) on 16 vCPUs (AMD EPYC), summing to 35 min.", "PBEsol single point, 2 runs (12 atoms, spin-polarised): 8 s (54 k-points) and 20 s (200 k-points) on 4 vCPUs (AMD EPYC).", "PBEsol relaxation (12 atoms, 54 k-points, spin-polarised, 6 steps): 9 s on 16 vCPUs (AMD EPYC).", "PBEsol single point with band energies, 2 runs (12 atoms, 200 k-points, spin-polarised): 11 s (bands at 11 k-points) and 16 s (bands at 82 k-points) on 16 vCPUs (AMD EPYC).", "PBEsol DFPT permittivity and Born charges with their ground state (12 atoms, 112 k-points, 504-point k-mesh for the field's response in a reduced basis, spin-polarised): 3.1 min on 16 vCPUs (AMD EPYC).", "phono3py and FourPhonon, phonon Boltzmann transport with three-phonon scattering and randomly sampled four-phonon processes, after a fit of force constants to given forces (6 atoms, 2,025 three-phonon q-points): 3.4 min on 16 vCPUs (Intel Xeon).", "Together these used 11 vCPU-hours."]}}